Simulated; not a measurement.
{"step": "SiH4* → SiH3* + H*", "covered_by": "Cl*, 6 in the cell, or 4.8 a nm²", "face": "tetragonal MoSi₂(112)", "about": "Part of a network of reactions for the thermal atomic layer deposition of MoSi2 on itself. The slab was cut from the crystal at rev-vdW-DF2's lattice (a = 3.215, c = 7.867 Å), and is 8.3 Å thick, with its lowest 57% of atoms held and Si outermost. In rev-vdW-DF2 it had the lowest surface energy of 19 endings of 9 low-index faces that aren't polar, each in its smallest cell, at chemical potentials midway between those of the film's equilibria with its two neighbouring solids. In rev-vdW-DF2's tests of this slab with Cl, CO and an adatom, a finer k-mesh than the energies' moved an energy of adsorption by up to 0.02 eV (1.8%), a wider cell (where the site was the same) by 0.03 eV (2.3%), and more held layers by 0.09 eV (7.4%), where the percentages are of those energies' mean size. Its outer atoms shift off their symmetric places, in patterns that lie within 0.02 eV a cell of one another. The film is taken to be this form of the crystal, though it may grow in another, or be amorphous.", "method": "Plane-wave PAW DFT in our DFT code. rev-vdW-DF2 made the structures and vibrations, from starts that learned potentials proposed, and r²SCAN+rVV10, optB88-vdW and RPBE are single points on those structures. optB88-vdW is close kin to rev-vdW-DF2, so their agreement shows little. RPBE has no dispersion, so it binds large fragments too weakly, to the slab and to each other. A star marks what is adsorbed. Energies are electronic, with no zero-point energy unless they say so. PET-MAD ran with D3 dispersion. The slab is Mo24Si60, with its lowest 48 atoms held, in a cell of 1.24 nm² by 25 Å, with a dipole correction. Its k-mesh is 2×2 shifted for structures and 3×3 for energies, which are extrapolated from a Gaussian smearing of 0.2 eV. Each energy had a search for lower electronic states. rev-vdW-DF2's also tested for a magnet, and the other methods have spin only where it found one. In a bond or a structure the slab's atoms are marked (s) and the layer's (l), and z is from the slab's highest atom under the layer alone. Atoms count as bonded within 1.22 times the sum of their covalent radii plus 0.1 Å, and hollows of different stacking aren't told apart. Wavenumbers are with the slab held still, so by the reduced mass the stretch of a bond to one of its atoms is too low, by up to about half where that atom is much the lighter. The layer is held still too, so the stretch of a heavy atom's bond to one of its light atoms can be several times too low. The layer's copies are spectators, and whatever the equation names is added to them. Every structure has that same count, which stay whole on the slab but are arranged anew, and its energy is taken against the layer alone, as its own search arranged it, which needn't be the lowest way. What is added can squeeze the spectators into the rest of a small cell, which can cost more than on a wide face at this coverage. Only a metal atom that is added, bare or in a complex, may bond to spectators, and not if one of its ligands is their like. Any other bond to one counts as another species, and so as another step. Whether such a layer would form, or last at a process's temperature, isn't tested here. Each reactant and product is at its lowest found, in a cell of its own with the whole layer. But SiH4* was sought by landing the free molecule, so a lower form may lie behind a barrier. A path may pass through such a form, and the values still count from the given one.", "the_layer_alone_in_rev-vdW-DF2": {"copies_by_their_bonds": {"Cl to 1 Si": 6}}, "search": "The learned potential PET-MAD began 18 scans and 40 guesses with the bonds half made, tried tops in 64 further arrangements of the spectators, and refined the lowest. DFT tried 3 of its lowest paths, and a lower one may exist. Moves between sites, of the spectators too, are taken to be faster than the step.", "known_errors": ["Against 15 barriers of small molecules on Ru, Rh, Ir and NiAl, derived from measurements (three are those of functionals that match molecular beams, one of them RPBE), the mean absolute error was 0.41 eV (46% of the mean size) in rev-vdW-DF2, 0.50 (55%) in r²SCAN+rVV10, 0.35 (39%) in optB88-vdW and 0.16 (18%) in RPBE. On average rev-vdW-DF2 put the 7 from the gas 0.56 eV (77%) too low, the 5 splittings on the surface 0.29 eV (31%) too low and the 3 recombinations 0.28 eV (22%) too high. In rev-vdW-DF2, 29 differences between them of over 0.2 eV (0.87 on average) were 58% off, and 86% had the right sign. So rev-vdW-DF2 missed our pass mark (0.2 eV and 25%, with differences under 50% off and 85% right in sign). RPBE met it. Trends between faces are barely tested. No measured case had a halogen, a precursor or a large ligand, or was on Mo or a silicide.", "That check is of clean faces. Among spectators only two values were checked, water's binding among O on Ru and CO's barrier to burning among O on Rh (with 0.44 of a layer, against the measured 0.5), and the mean absolute error was 0.18 eV (20% of the mean size) in rev-vdW-DF2, 0.33 (37%) in r²SCAN+rVV10, 0.18 (21%) in optB88-vdW and 0.27 (30%) in RPBE. These are too few for a pass.", "A lower arrangement may exist. A fragment that is no step's reactant has seldom had such a start.", "Of 161 random states and tops on covered faces, a search twice as long from another seed found one lower by over 0.1 eV for 29 (18%), by 1.12 eV at most, and only a higher one for 25. It found one for 1 of the 2 that had none.", "In 14 random cases with no spin in the narrower cells, VASP's r²SCAN+rVV10 gave the saddles' heights over their two ends within 0.008 eV of this program's on average (1.0% of their mean size), and 0.04 eV at worst."], "outcome": "The top is a saddle that was converged on DFT's forces, with a negative curvature along its mode. DFT relaxations from its two sides gave the structures before and after it. Those could stop at 0.05 eV/Å, so either may be a shelf and no true minimum.", "top_above_the_reactants_eV": {"covered": {"rev-vdW-DF2": 0.23, "r²SCAN+rVV10": 0.13, "optB88-vdW": 0.4, "RPBE": 0.69, "range": "0.56 eV, 154% of their mean size (0.27 eV without RPBE)"}, "clean": {"rev-vdW-DF2": 0.46, "r²SCAN+rVV10": 0.39, "optB88-vdW": 0.55, "RPBE": 0.6}}, "top_above_the_free_molecule_eV": {"covered": {"rev-vdW-DF2": 0.01, "r²SCAN+rVV10": -0.09, "optB88-vdW": 0.11, "RPBE": 0.92, "range": "1.01 eV, 358% of their mean size (0.20 eV without RPBE)", "signs": "differ"}, "clean": {"rev-vdW-DF2": 0.23, "r²SCAN+rVV10": 0.16, "optB88-vdW": 0.28, "RPBE": 0.7}}, "top_above_the_products_eV": {"covered": {"rev-vdW-DF2": 0.53, "r²SCAN+rVV10": 0.58, "optB88-vdW": 0.67, "RPBE": 0.57, "range": "0.14 eV, 24% of their mean size (0.14 eV without RPBE)"}, "clean": {"rev-vdW-DF2": 1.54, "r²SCAN+rVV10": 1.64, "optB88-vdW": 1.62, "RPBE": 1.69}}, "reaction_energy_eV": {"covered": {"rev-vdW-DF2": -0.31, "r²SCAN+rVV10": -0.45, "optB88-vdW": -0.27, "RPBE": 0.11, "range": "0.56 eV, 196% of their mean size (0.18 eV without RPBE)", "signs": "differ, but only by RPBE's"}, "clean": {"rev-vdW-DF2": -1.08, "r²SCAN+rVV10": -1.25, "optB88-vdW": -1.06, "RPBE": -1.09}}, "rise_of_the_top_from_the_clean_face_eV": {"rev-vdW-DF2": -0.22, "r²SCAN+rVV10": -0.25, "optB88-vdW": -0.16, "RPBE": 0.21, "range": "0.46 eV, 219% of their mean size (0.09 eV without RPBE)", "signs": "differ, but only by RPBE's"}, "rates": {"about": "By transition-state theory, at kT/h over the highest in free energy of the top and the two sides, with no tunnelling, diffusion or count of equivalent paths. Where two fragments meet, a constant is per site, and is to be multiplied by both coverages. The adsorbate's atoms vibrate harmonically on a rigid slab, with imaginary modes and those under 50 cm⁻¹ raised to that, which understates the entropy of what is loosely bound. They leave out the layer's own vibrations and the entropy of its arrangements.", "°C": [200, 300, 400], "forward": {"rev-vdW-DF2_zero_point_change_to_the_top_eV": -0.03, "rev-vdW-DF2_prefactor_over_the_top_at_300_°C_per_s": "9.0e+10", "log10_rate_constant_per_s": {"rev-vdW-DF2": [8.9, 9.2, 9.4], "r²SCAN+rVV10": [9.9, 10.0, 10.1], "optB88-vdW": [7.1, 7.7, 8.2], "RPBE": [4.0, 5.2, 6.0], "range": [5.9, 4.8, 4.1], "range_without_RPBE": [2.8, 2.3, 1.9]}}, "backward": {"rev-vdW-DF2_zero_point_change_to_the_top_eV": 0.02, "rev-vdW-DF2_prefactor_over_the_top_at_300_°C_per_s": "3.7e+11", "log10_rate_constant_per_s": {"rev-vdW-DF2": [5.7, 6.7, 7.4], "r²SCAN+rVV10": [5.2, 6.3, 7.1], "optB88-vdW": [4.3, 5.5, 6.4], "RPBE": [5.3, 6.4, 7.1], "range": [1.4, 1.2, 1.0], "range_without_RPBE": [1.4, 1.2, 1.0]}}, "from_the_gas": {"about": "Of an ideal gas that is trapped at every collision, and then either leaves or takes this step, on 15 sites a nm². It assumes a free way to where the path begins, which may be a ready hole in the layer, so the real chance may be orders of magnitude lower.", "collisions_per_site_and_s_at_10_Pa": [14000.0, 13000.0, 12000.0], "log10_chance_per_collision_if_the_way_in_is_free": {"rev-vdW-DF2": [-3.7, -3.5, -3.4], "r²SCAN+rVV10": [-2.6, -2.6, -2.6], "optB88-vdW": [-4.7, -4.4, -4.1], "RPBE": [-13.3, -11.4, -10.1], "range": [10.7, 8.8, 7.5], "range_without_RPBE": [2.1, 1.8, 1.5]}}}, "in_rev-vdW-DF2": {"apart": {"SiH4*": "it lies clear of the slab", "H*": "H to 1 Mo and 1 Si", "SiH3*": "Si to 1 Si"}, "along_the_path": {"before": {"eV_against_the_top_on_the_structures_mesh": 0.0, "parting_Si1–H3_Å": 1.76, "bonded": "Si to 1 Mo and 1 Si; H to 1 Mo"}, "top": {"eV_against_the_top_on_the_structures_mesh": 0.0, "parting_Si1–H3_Å": 1.86, "bonded": "Si to 1 Mo and 1 Si; H to 1 Mo"}, "after": {"eV_against_the_top_on_the_structures_mesh": -0.13, "parting_Si1–H3_Å": 2.74, "bonded": "Si to 1 Mo and 1 Si; H to 1 Mo and 1 Si"}}, "at_the_top": {"bonds_to_the_slab_Å": {"Si1–Si(s)": [2.68], "Si1–Mo(s)": [2.83], "H3–Mo(s)": [1.76]}, "own_bonds_Å": {"Si1–H2": 1.49, "Si1–H3": 1.86, "Si1–H4": 1.5, "Si1–H5": 1.49}, "bader_charge_e": -0.05, "bader_charges_e": {"Si1": 2.18, "H2": -0.64, "H3": -0.38, "H4": -0.63, "H5": -0.59}, "work_function_eV": {"the_layer_alone": 5.84, "with_it": 5.62}, "wavenumbers_cm-1": "58 145 160 339 388 517 524 634 856 889 923 1704 2087 2160 2182", "to_the_nearest_spectators_Å": ["H4–Cl(l) 2.89", "H2–Cl(l) 2.91", "Si1–Cl(l) 3.24"], "structure_Å": "Si1 0.00 0.00 1.51; H2 -1.48 -0.17 1.56; H3 1.02 -1.26 0.61; H4 0.32 1.44 1.80; H5 0.65 -0.76 2.61; Mo(s) 0.71 -0.88 -1.08; Si(s) -0.13 1.57 -0.66; Cl(l) -0.88 4.05 2.09; Cl(l) -4.16 0.82 2.08; Cl(l) -0.91 -3.06 2.07"}}, "notes": ["In RPBE the reactant lies above the free molecule at this structure, so barriers and rates from that state mean little there."], "doubts": ["The barrier to getting through the layer from the gas has no estimate here, and may be what limits this step.", "Some of these results are doubtful; see the notes after them."], "notes_on_the_results": {"doubts": ["SiH3*, with the layer, moves an atom of the slab by about 1.36 Å, so it doesn't simply lie on the face as that was cut.", "On a rigid slab the saddle has no imaginary mode, so its lowest one is left out of the rates."]}, "run_times": ["a search for a fragment's layers with the learned potential PET-MAD (102 atoms): 1,778 s on 16 vCPUs (AMD EPYC).", "anneals by molecular dynamics, and relaxations with a learned potential, and not DFT (90 atoms): 94 s on one shared H100.", "relaxations with a learned potential, and not DFT (90 atoms): 1 s on one shared H100.", "rev-vdW-DF2 relaxation of a slab in our DFT code, 5 runs (90 atoms): 42 to 234 s each on 16 vCPUs (AMD EPYC, Intel Xeon).", "rev-vdW-DF2 single point on a slab in our DFT code, with a search for lower electronic states, 3 runs (90 to 95 atoms): 78 to 363 s each on 16 vCPUs (AMD EPYC, Intel Xeon).", "a search for a fragment's poses with the learned potential PET-MAD (89 atoms): 135 s on 16 vCPUs (AMD EPYC).", "a search for a step's saddles with the learned potential PET-MAD, 2 runs (89 to 95 atoms): 824 to 2,461 s each on 16 vCPUs (AMD EPYC, Intel Xeon).", "a search for a fragment's poses among spectators with the learned potential PET-MAD (95 atoms): 304 s on 16 vCPUs (AMD EPYC).", "rev-vdW-DF2 search for a saddle and its ends in our DFT code, with the learned potential PET-MAD choosing the steps (95 atoms): 2,562 s on 16 vCPUs (Intel Xeon).", "r²SCAN+rVV10 single point on a slab in our DFT code, with a search for lower electronic states, 2 runs (90 to 95 atoms): 88 to 108 s each on 16 vCPUs (AMD EPYC).", "optB88-vdW single point on a slab in our DFT code, with a search for lower electronic states, 2 runs (90 to 95 atoms): 33 to 104 s each on 16 vCPUs (AMD EPYC, Intel Xeon).", "RPBE single point on a slab in our DFT code, with a search for lower electronic states, 2 runs (90 to 95 atoms): 20 to 24 s each on 16 vCPUs (AMD EPYC).", "rev-vdW-DF2 force constants of an adsorbate by finite differences in our DFT code (95 atoms): 315 s on 16 vCPUs (AMD EPYC)."]}